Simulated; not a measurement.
{"formula": "MgVO3", "space_group": "P-1", "property": "band gap", "method": {"name": "HSE06, without phonons or spin–orbit coupling", "program": "dft", "known_error": "In our tests on seven magnetic oxides of Ti or V, HSE06's gap was 0.9 to 2.2 eV wider than the measured one."}, "notes": ["Those differ slightly, which adds to the error of any difference between the runs, and can by itself fail a check.", "Whether the gap is direct is judged in the zone of the magnetic cell, which is twice as large as the crystal's primitive cell and folds its bands.", "Excitations within a partly filled d shell can absorb light far below this gap.", "The remaining notes are on the crystal's structure and ground state.", "r²SCAN+U can choose the wrong magnetic order, or give one to a crystal that really has none.", "A U can give moments to a compound with one d electron that really has none, as it does the metal SrVO₃, and VO₂, whose ions really pair.", "With a U, an order of the d orbitals can distort a crystal far more than it really does."], "caution": "The crystal's structure or ground state is in some doubt; see the notes after the results.", "structure": {"cell": {"a": 4.935, "b": 5.025, "c": 5.398, "alpha": 62.42, "beta": 64.27, "gamma": 61.15}, "sites": [["Mg", "2i", 0.1499, 0.1411, 0.0675], ["V", "2i", 0.3564, 0.3368, 0.4483], ["O", "2i", 0.0753, 0.4438, 0.2646], ["O", "2i", 0.2704, 0.9363, 0.7396], ["O", "2i", 0.4661, 0.7229, 0.2617]], "relaxed_in": "r²SCAN+U (U = 1 eV on V)", "starting_structure": "a calculated one from the Alexandria database"}, "values": {"band_gap_eV": 3.0, "gap_type": "indirect", "least_direct_gap_eV": 3.04, "sizes_of_the_largest_moments_within_atomic_spheres_μB": {"V": 0.75}}, "ground_state": {"method": "r²SCAN+U", "program": "dft", "energy_above_hull_meV_per_atom": 21, "band_gap_eV": 1.38, "magnetic_order": "antiferromagnetic"}, "notes_on_the_results": {"notes": ["The remaining notes are on the crystal's structure and ground state.", "The crystal's relaxation began in space group R-3 with 10 atoms in the primitive cell, and didn't keep that symmetry.", "The crystal lies 21 meV per atom above another structure of this formula, one from the Materials Project in space group Cmcm.", "Against the structure on which the magnetic orders were first compared, the lowest one's relaxation strains the crystal by up to 2.4% and shifts atoms by up to 0.08 Å."]}, "run_times": {"this_property": ["HSE06 single point with band energies (20 atoms, 40 k-points, bands at 7 k-points, spin-polarised): 1.9 min on 16 vCPUs (Intel Xeon).", "PBEsol+U single point (20 atoms, 18 k-points, spin-polarised): 11 s on 4 vCPUs (Intel Xeon).", "PBEsol+U single point (20 atoms, 18 k-points, spin-polarised): 7 s on 16 vCPUs (Intel Xeon).", "PBEsol+U search for the lowest filling of the orbitals (20 atoms, 18 k-points, spin-polarised, light settings): 58 s on 4 vCPUs (Intel Xeon).", "HSE06 single point with band energies (20 atoms, 40 k-points, bands at 7 k-points, spin-polarised): 7.9 min on 16 vCPUs (Intel Xeon).", "Together these used 2.7 vCPU-hours."]}}